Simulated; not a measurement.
{"formula": "TiW3", "space_group": "P4/mmm", "property": "phonon-limited electrical resistivity", "method": {"name": "Harmonic phonons and their coupling to the electrons by linear response in PBEsol, with spin–orbit coupling, and then the Boltzmann equation, whose result our own script scales to the converged plasma energy", "program": "dft", "known_error": "In our tests on 16 heavy metals it gave 0.6 to 1.3 times the measured resistivities, and typically 0.85 times."}, "notes": ["Its metals are perfectly ordered here, and a real alloy of them may not be. The resistivity is the ordered model's. Scattering by disorder is left out, and can far outweigh the phonons', so the disordered alloy's may be many times higher.", "The mesh of phonons stands for a supercell 13 Å wide. The electrons' smearing of 0.4 eV, with which the phonons were calculated, can hide a weak charge-density wave. For the sums over the Fermi surface, the phonons and their coupling were interpolated onto a much denser mesh.", "The resistivity that is given without an axis is the inverse of the conductivity's mean over directions, the mean free path is a mean too, and the plasma energy a root mean square.", "The mean free path isn't scaled to the converged plasma energy, and its convergence with the mesh for the Fermi surface wasn't checked. With an eighth of the points on the mesh for the Fermi surface, the resistivity comes out within 1%, and the wire's differs by under 1%. The full mesh's density of states is within 3% of the converged one. The phonons' own mesh wasn't refined. At q = (0.5, 0, 0), q = (0.5, 0, 0.5), q = (0.5, 0.5, 0) and q = (0.5, 0.5, 0.5) in the reciprocal axes of the cell that is given, where a distortion would double the primitive cell, the phonons are merely interpolated, so an instability there could be missed.", "In our tests on 19 superconductors, which were without spin–orbit coupling, λ in PBEsol missed the value inferred from experiment by a factor of 1.4 on average.", "It's in PBEsol since we don't run r²SCAN's linear response with spin–orbit coupling."], "caution": "Some of these results are doubtful; see the notes after them.", "values": {"resistivity_300K_microohm_cm": 9.6, "resistivity_by_axis_300K_microohm_cm": {"a": 9.5, "c": 9.8}, "resistivity_rise_300K_percent_per_K": 0.38, "resistivity_77K_microohm_cm": 1.2, "resistivity_of_8nm_wire_along_best_of_three_axes_300K_microohm_cm": 17, "current_weighted_mean_free_path_300K_nm": 8.1, "drude_lifetime_300K_fs": 11, "electronic_thermal_conductivity_by_wiedemann_franz_300K_W_per_m_K": 76, "plasma_energy_eV": 6.8, "plasma_energy_by_axis_eV": {"a": 6.8, "c": 6.9}, "root_mean_square_fermi_speed_1e6_m_per_s": 0.57, "states_of_both_spins_at_fermi_level_per_eV_per_atom": 0.87, "electron_phonon_coupling_lambda": 0.41, "transport_electron_phonon_coupling": 0.4, "phonon_energy_below_which_half_of_the_transport_coupling_lies_meV": 19, "phonon_energy_below_which_half_of_the_resistivity_at_77K_lies_meV": 18}, "structure": {"cell": {"a": 4.479, "c": 3.147}, "sites": [["Ti", "1a", 0, 0, 0], ["W", "1c", 0.5, 0.5, 0], ["W", "2e", 0, 0.5, 0.5]], "relaxed_in": "r²SCAN", "starting_structure": "a calculated one from the Alexandria database"}, "ground_state": {"method": "r²SCAN", "program": "dft", "energy_above_hull_meV_per_atom": 59, "magnetic_order": "none"}, "notes_on_the_results": {"notes": ["The values aren't for the structure given, but for the one to which it relaxes again in PBEsol without spin–orbit coupling, where its volume is 1.7% smaller.", "In μΩ cm, the resistivity is 1207 times the transport coupling, λ_tr, over the square of the plasma energy in eV, times 0.94 for how fully 300 K excites the phonons, and times 0.98 for the rest: the current favours the states that scatter least, and the bands change within kT of the Fermi level. The rise with temperature and the value at 77 K are by Ziman's formula, which at 77 K lay 10 to 80% above the full Boltzmann equation in our tests.", "The wire is a square one along a, the best of three directions at right angles, whose walls scatter every electron diffusely. Wires in other directions may differ: in our two tests on cubic metals, they gave up to 7% more in NiAl, and about twice as much in ReO₃.", "The remaining notes are on the crystal's structure and ground state.", "Another structure of this formula, one built by analogy with a form of TiMo₃, in space group Immm, lies 36 meV per atom below the crystal."]}, "run_times": {"this_property": ["PBEsol single point (4 atoms, 175 k-points): 4 s on 4 vCPUs (Intel Xeon).", "PBEsol relaxation, 2 runs (4 atoms): 12 s (588 k-points, 6 steps) and 35 s (3,388 k-points, 7 steps) on 4 vCPUs (Intel Xeon).", "PBEsol+SOC DFPT electron–phonon coupling with its ground state, Boltzmann resistivity and Eliashberg equations (4 atoms, 972 k-points, 36-point q-mesh, 18,432-point fine k- and q-mesh): 17 min on 60 vCPUs (Intel Xeon).", "Together these used 17 vCPU-hours."]}}